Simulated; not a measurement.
{"formula": "Zr6MoCo5", "space_group": "Cmmm", "property": "magnetocrystalline anisotropy and orbital moments", "method": {"name": "r²SCAN with spin–orbit coupling, in the projected form, by second variation, summed by tetrahedra", "program": "dft", "known_error": "On 20 ferromagnetic metals in our tests, given their measured structures and orders, it had the measured easy direction for 16 and the anisotropy constant within a factor of two for 10, but another order can reverse its sign. r²SCAN has no unique form for spins that can tilt. On 60 random magnets with small cells, in the DFT code but with smearing, older PAW data and coarser k-meshes, the spin–orbit part in its multicollinear form, which we trust less, differed from the projected form's by a median of 21%, and had the other sign for 6. In the projected form, second variation came within 10% of self-consistent runs for 56 of the 58 of those that had both."}, "notes": ["The anisotropy is for 0 K, and includes the dipolar energy. We haven't tested the orbital moments against measurements.", "An element's sites are numbered as they come in the structure.", "The remaining notes are on the crystal's structure and ground state.", "r²SCAN puts the magnetic metals Cr, Fe and Co too low in energy beside many of their compounds, so one that has been made can seem unstable, most of all where that element is among its competing phases.", "r²SCAN can give a metal moments that are too large, or that the real one lacks, and can choose the wrong order."], "caution": "Some of these results are doubtful; see the notes after them.", "values": {"anisotropy_constant_MJ_per_m3": 0.003, "anisotropy_energy_meV_per_magnetic_atom": 0.0007, "easy_axis": "c", "hard_axis": "a", "direction_is_clear_of_the_k_point_error": false, "spin_magnetisation_T": 0.23, "orbital_moments_μB": {"spins along c": {"Zr1": -0.011, "Zr2": -0.012, "Co1": 0.053, "Co2": 0.053, "Co3": 0.052}, "spins along b": {"Zr1": -0.012, "Zr2": -0.013, "Co1": 0.053, "Co2": 0.053, "Co3": 0.052}}}, "structure": {"cell": {"a": 4.573, "b": 13.705, "c": 6.45}, "sites": [["Zr", "4k", 0, 0, 0.2521], ["Zr", "8n", 0, 0.3324, 0.2504], ["Mo", "2b", 0.5, 0, 0], ["Co", "2c", 0.5, 0, 0.5], ["Co", "4i", 0, 0.1678, 0], ["Co", "4j", 0, 0.167, 0.5]], "relaxed_in": "r²SCAN", "starting_structure": "a guess, made by putting other elements into a known structure and scaling its cell"}, "ground_state": {"method": "r²SCAN", "program": "dft", "energy_above_hull_meV_per_atom": 35, "magnetic_order": "ferromagnetic"}, "notes_on_the_results": {"notes": ["Spin–orbit coupling is added to the collinear state by second variation. In r²SCAN the spin moments within atomic spheres are Zr1 −0.20, Zr2 −0.24, Co1 1.40, Co2 1.43, Co3 1.43 μB.", "The easiest direction comes out as c. Spins along b cost 0.0007 meV per magnetic atom more, and along a, the hardest, 0.0059. The barrier between the first two is K = 0.0030 MJ/m³, to within about 0.0126 from the k-points and how they are summed. K is too near its error, so which direction is easier isn't settled.", "In meV per magnetic atom, the energy along b less that along c is made of +0.0001 from spin–orbit coupling in second variation with smearing, +0.0006 from removing the smearing and +0.0001 from the dipolar fields between the atoms (without a sample's shape). Half the change in each element's spin–orbit energy is Zr +0.0025, Mo +0.0046, Co −0.0074. That splits what two elements cause together equally between them, and would add up to the first part if second order were exact. The shares leave out what removing the smearing adds, so they are at best a rough guide to which element causes the anisotropy.", "Orbital moments are means over a site's atoms, projected on orthogonalised (Löwdin) atomic orbitals, in second variation, and positive where parallel to the atom's spin.", "The anisotropy field 2|K|/M would be 0.0329 T and the hardness 0.27, but no field, magnetic hardness or energy product is given as a value, since K's sign isn't settled.", "The elements' parts nearly cancel, so second variation may be far off a self-consistent result.", "The dipolar part is summed over the spin density of the run without spin–orbit coupling. It leaves out each atom's field on itself, taking an atom to be all the points that lie nearest to it. With touching spheres as the atoms, it would be +0.0002 meV per magnetic atom, in place of +0.0001.", "In its projected form, r²SCAN sees the spin density only along the direction that is being tested, so a tilt of the spins away from that direction has no exchange field.", "The finest k-mesh has 2,400 points. The directions' energies are summed on it by tetrahedra, which have no smearing but converge more slowly with the k-mesh. The density, the spin and orbital moments and the elements' shares have a Gaussian smearing of 0.1 eV. The PAW data and the cutoff, of 561 eV, are the defaults of the DFT code."]}, "run_times": {"this_property": ["r²SCAN single point (12 atoms, 300 k-points, spin-polarised): 46 s on 8 vCPUs (Intel Xeon).", "NumPy and SciPy, dipolar sum over the spin density: 8 s on 8 vCPUs (Intel Xeon).", "r²SCAN single point with force-theorem magnetic anisotropy, continued from the converged state (12 atoms, 300 k-points, 2,400-point k-mesh for the non-self-consistent bands, spin-polarised): 6.1 min on 8 vCPUs (Intel Xeon).", "Together these used 56 vCPU-minutes."]}}